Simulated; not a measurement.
{"formula": "CaNiRhAs2", "space_group": "I-4m2", "property": "relaxed structure and formation energy", "method": {"name": "r²SCAN", "program": "dft", "known_error": "On compounds other than oxides and halides in our tests, it missed measured formation enthalpies by 0.06 eV per atom and volumes by 1.6% on average. Its competing phases and elements may have used any of our builds. Put on one zero, their energies agreed within 0.13 meV per atom in nine of ten, but about one magnetic run in fifty ended in another state."}, "notes": ["A learned potential took the relaxation's first steps, and DFT finished it. No distortion of lower symmetry was looked for, except any that an order of spins or orbitals brings, so the crystal may be unstable against one.", "The hull is built from a list of measured and predicted phases of these elements, in the same method. Most of those were relaxed by a learned potential and then loosely by DFT, which in a few left the potential's cell as it was.", "In our tests the cohesive energies of 22 transition metals missed by 0.4 eV per atom on average, and a compound carries its elements' errors in proportion.", "The states at the Fermi level are averaged over about 0.1 eV."], "structure": {"cell": {"a": 4.136, "c": 10.157}, "sites": [["Ca", "2a", 0, 0, 0], ["Ni", "2c", 0, 0.5, 0.25], ["Rh", "2d", 0, 0.5, 0.75], ["As", "4e", 0, 0, 0.3709]], "relaxed_in": "r²SCAN", "before_relaxation": {"source": "a calculated one from the Alexandria database", "space_group": "I-4m2", "cell": {"a": 4.188, "c": 10.227}, "sites": [["Ca", "2a", 0, 0, 0], ["Ni", "2c", 0, 0.5, 0.25], ["Rh", "2d", 0, 0.5, 0.75], ["As", "4e", 0, 0, 0.3707]]}}, "values": {"formation_energy_eV_per_atom": -0.743, "energy_above_hull_meV_per_atom": 76, "cohesive_energy_eV_per_atom": 4.33, "band_gap_eV": 0.0, "states_at_fermi_level_per_eV_per_atom": 0.75, "unenhanced_sommerfeld_coefficient_mJ_per_K2_per_mol_of_atoms": 1.77, "density_g_per_cm3": 6.72, "volume_Å3_per_atom": 17.37, "magnetic_order": "none", "dimensions_of_bonding": 3, "is_polar": false, "nearest_neighbours_Å": {"Ni–As": 2.41, "Rh–As": 2.41, "Ca–As": 3.2}, "neighbours": {"Ca": "8 As at 3.20 Å [2 more As at 3.77 Å]", "Ni": "4 As at 2.41 Å and 4 Rh at 2.92 Å [NiAs₄ tetrahedron, angles 105 to 119°]", "Rh": "4 As at 2.41 Å and 4 Ni at 2.92 Å [RhAs₄ tetrahedron, angles 105 to 119°]", "As": "2 Ni at 2.41 Å, 2 Rh at 2.41 Å, 1 As at 2.62 Å and 4 Ca at 3.20 Å"}, "shortest_distances_of_other_pairs_Å": {"Ca–Ni": 3.27, "Ca–Rh": 3.27}, "lowest_mixture_of_other_formulas": [{"formula": "CaNi2As2", "space_group": "I4/mmm", "share_of_atoms": 0.5, "formation_energy_eV_per_atom": -0.726, "structure_is_from": "the Materials Project"}, {"formula": "Ca5Rh19As12", "space_group": "P-62m", "share_of_atoms": 0.348, "formation_energy_eV_per_atom": -0.804, "structure_is_by_analogy": true}, {"formula": "CaAs", "space_group": "P-62m", "share_of_atoms": 0.103, "formation_energy_eV_per_atom": -1.288, "structure_is_from": "the Materials Project"}, {"formula": "RhAs2", "space_group": "P2_1/c", "share_of_atoms": 0.048, "formation_energy_eV_per_atom": -0.568, "structure_is_from": "the Materials Project"}], "energy_above_that_mixture_meV_per_atom": 60}, "notes_on_the_results": {"notes": ["Through its 8 As, Ca shares faces with 4 Ca, edges with 4 Ca, 4 Ni and 4 Rh, and corners with 8 Ni and 8 Rh. Through its 4 As, Ni shares edges with 4 Ca and 4 Rh, and corners with 8 Ca and 4 Ni (Ni–As–Ni 119°). Through its 4 As, Rh shares edges with 4 Ca and 4 Ni, and corners with 8 Ca and 4 Rh (Rh–As–Rh 119°).", "The formation energy is relative to fcc Ca, ferromagnetic fcc Ni, fcc Rh and black As (not its usual form).", "The crystal lies 76 meV per atom above another structure of this formula, one built by analogy with a form of LaNiRhAs₂, in space group P4/nmm. That structure has a formation energy of −0.819 eV per atom and 16.8 Å³ per atom, and is listed with 10 atoms in its primitive cell. On its own mesh of k-points, that structure's gap is zero in r²SCAN.", "No lower state came from starting with parallel or opposed spins. The first, coarse run had moments, which died in the relaxation."]}, "run_times": {"relaxation_and_ground_state": ["The learned potential PET-OMat, first guess at the structure, which DFT may not use (5 atoms): 10 s on 4 vCPUs (Intel Xeon).", "r²SCAN single point, 10 runs: from 4 s (5 atoms, 400 k-points, light settings) to 18 s (10 atoms, 200 k-points, spin-polarised, light settings) on 4 vCPUs, summing to 1.8 min.", "r²SCAN single point (10 atoms, 288 k-points, spin-polarised, light settings): 38 s on 16 vCPUs (AMD EPYC).", "r²SCAN relaxation, 2 runs (5 atoms, 512 k-points, spin-polarised): 9 s (6 steps) and 16 s (5 steps) on 16 vCPUs.", "r²SCAN single point with band energies (5 atoms, 512 k-points, bands at 210 k-points): 28 s on 4 vCPUs (Intel Xeon).", "Together these used 27 vCPU-minutes."]}}